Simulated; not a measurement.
{"formula": "SrGa2I6", "space_group": "R3", "property": "orbital make-up of the electronic states", "method": {"name": "r²SCAN+rVV10, with Löwdin's projections of the states", "program": "our DFT code", "known_error": "In our tests on 61 crystals, our DFT code and VASP agreed within 0.05 eV on a centre and 1 point on a share nine times in ten, but another choice of orbitals often changes a share by 10 to 60% of itself, and typically moves a centre by 0.1 eV, or by 0.3 for an early metal's d and 0.7 for a metal's p."}, "notes": ["Our DFT code projects the states on free atoms' orbitals, made orthogonal by Löwdin's method, and our own script averages over energy, so counts and shares are approximate.", "A shell's centre is the mean energy of the middle 80% of its filled states, over all its element's atoms, and its marks are the means around their 10% and 90% points. Its count includes its share of the bonds, so a formally empty shell has one too.", "Energies are from the valence-band top, and states are counted down to −17 eV. A shell may have gaps between its marks, so its centre is a mean and needn't be a level. Weight in a distant band can pull a mark far out, and the centre too.", "The shares of the highest filled and the lowest empty state are means over any states that are degenerate with them. Those within 0.3 eV can differ, since a flatter band nearby can outweigh that state.", "The rest of the states lies in shells that aren't named, such as most elements' outer s, or in no orbital, as between the atoms. Most metals' empty p shells aren't projected on, so their neighbours' counts and shares take in part of that weight.", "The empty d shell of Sr is projected on for the shares, and not for the counts.", "The d shell of Sr is wide enough to take in part of the neighbours' states, so its weight in the filled states can be too high.", "These states are calculated without spin–orbit coupling, which would split I 5p.", "The remaining notes are on the crystal's structure and ground state.", "The gap of a halide in r²SCAN+rVV10 is typically 25 to 35% too narrow, by our tests."], "structure": {"cell": {"a": 7.452, "c": 23.269}, "sites": [["Sr", "3a", 0, 0, 0], ["Ga", "3a", 0, 0, 0.2811], ["Ga", "3a", 0, 0, 0.384], ["I", "9b", 0.003, 0.3426, 0.091], ["I", "9b", 0.0051, 0.6652, 0.9077]], "relaxed_in": "r²SCAN+rVV10", "starting_structure": "a calculated one from the Open Quantum Materials Database"}, "values": {"filled_shells": {"Ga 4s": {"electrons_per_atom": 1.1, "centre_eV": -6.25, "lower_mark_eV": -11.8, "upper_mark_eV": -2.5}, "Ga 4p": {"electrons_per_atom": 1.8, "centre_eV": null, "lower_mark_eV": null, "upper_mark_eV": -0.9}, "I 5p": {"electrons_per_atom": 5.3, "centre_eV": -1.67, "lower_mark_eV": -3.3, "upper_mark_eV": -0.7}}, "shares_within_0.3_eV_of_the_valence_band_top_percent": {"I 5p": 73, "Ga 4p": 15, "Ga 4s": 8, "Sr 4d": 1, "the rest": 2}, "shares_within_0.3_eV_of_the_conduction_band_bottom_percent": {"I 5p": 45, "Ga 4s": 42, "Ga 4p": 3, "Sr 4d": 1, "the rest": 9}, "shares_of_the_highest_filled_state_percent": {"I 5p": 75, "Ga 4p": 14, "Ga 4s": 8, "Sr 4d": 1, "the rest": 2}, "shares_of_the_lowest_empty_state_percent": {"I 5p": 44, "Ga 4s": 41, "Ga 4p": 3, "Sr 4d": 1, "the rest": 11}}, "ground_state": {"method": "r²SCAN+rVV10", "program": "our DFT code", "energy_above_hull_meV_per_atom": 0, "magnetic_order": "none"}, "notes_on_the_results": {"notes": ["Part of Ga 4p lies far down, among the s bands, which pull its lower mark down to −11.9 eV, and can pull its centre too, which comes out at −4.32 eV, so neither is given as a value."]}, "run_times": {"this_property": ["Our DFT code, r²SCAN+rVV10 single point with density of states, 2 runs (9 atoms, 4×4×4 k-mesh, 9×9×9 k-mesh for the density of states): 56 to 81 s each on 16 vCPUs.", "Of these, the runs added for the analysis of the shells (methods run: r²SCAN+rVV10) used 15 vCPU-minutes.", "Of these, the runs added for the analysis of the band edges (methods run: r²SCAN+rVV10) used 22 vCPU-minutes.", "A calculation may also rest on runs that weren't added for it."]}}